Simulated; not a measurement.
{"formula": "Zr", "space_group": "P6_3/mmc", "property": "dilute substitutional solute", "of": {"solute": "Cu"}, "method": {"name": "r²SCAN supercell, relaxed in a fixed cell and corrected for its strain", "program": "dft", "known_error": "In pure non-magnetic metals, plain r²SCAN missed 22 measured heats of solution by 0.13 eV on average and up to 0.5, 32 changes of volume by 0.6 Å³ and up to 3.8, with transition metals' the worst, and 18 bindings with a vacancy by 0.07 eV and up to 0.2, and all three heats at saturation were 0.3 to 0.7 eV too high."}, "notes": ["Those differ slightly, which adds to the error of any difference between the runs, and can by itself fail a check.", "One atom of Cu took the place of one of Zr in a supercell of 48 atoms that repeats every 10.3 Å, and the atoms were relaxed in the fixed cell.", "No site between the atoms was calculated. Each relaxation kept its starting symmetry, so a lower form with less would have been missed. Zero-point motion and the entropy of vibrations are left out."], "structure": {"cell": {"a": 3.246, "c": 5.153}, "sites": [["Zr", "2c", "1/3", "2/3", 0.25]], "relaxed_in": "r²SCAN", "starting_structure": "a measured one from the Crystallography Open Database"}, "values": {"replaces": "Zr", "heat_of_solution_from_its_element_eV": 0.52, "heat_of_solution_at_saturation_eV": 0.91, "change_of_volume_Å3_per_solute_atom": -13.2, "strongest_binding_with_a_neighbouring_vacancy_eV": 0.09}, "ground_state": {"method": "r²SCAN", "program": "dft", "energy_above_hull_meV_per_atom": 12, "magnetic_order": "none"}, "notes_on_the_results": {"notes": ["Its heat of solution is 0.52 eV, counted from fcc Cu (space group Fm-3m). At saturation the heat is 0.91 eV, with a chemical potential, counted from the element at 0 K, of −0.38 eV for Cu, in equilibrium with solid Zr₂Cu from the Materials Project. The higher that is, the less dissolves.", "Relaxing moves the nearest atoms: 12 Zr by 0.07 Å inwards on average. By the cell's stress and the host's bulk modulus, each atom of Cu would shrink the crystal by 13.2 Å³, or 56% of a mean atom's volume. For the fixed cell's strain, 0.03 eV has been taken off its energy there. The Cu has next to no moment.", "Its binding energy with a vacancy of Zr at 3.19 Å is 0.09 eV, so they attract. There the Cu moves 0.11 Å away from the empty site. With other neighbours it is −0.02 eV for Zr at 3.25 Å. Each is counted from the solute and the vacancy in cells of their own, with every cell corrected for its strain.", "The remaining notes are on the crystal's structure and ground state.", "r²SCAN puts another form of this element lower, and its energy above the hull is measured from that."]}, "run_times": {"this_property": ["Choice of a supercell: 3 s on 16 vCPUs (AMD EPYC).", "r²SCAN single point, 3 runs (2 atoms, 3,600 k-points): 5 to 8 s each on 4 vCPUs (AMD EPYC), summing to 20 s.", "r²SCAN single point, 9 runs: from 67 s (48 atoms, 3×3×3 k-mesh, spin-polarised) to 3.6 min (47 atoms, 3×3×3 k-mesh, spin-polarised) on 16 vCPUs (AMD EPYC), summing to 21 min.", "r²SCAN relaxation in a fixed cell, 9 runs (3×3×3 k-mesh): from 42 s (48 atoms, 4 steps) to 3.8 min (47 atoms, spin-polarised, 4 steps) on 16 vCPUs (AMD EPYC), summing to 12 min.", "r²SCAN single point (47 atoms, 150 k-points, spin-polarised): 2.0 h on 16 vCPUs (AMD EPYC).", "Together these used 41 vCPU-hours.", "Its runs, timed or not, include those on the perfect crystal, but not any shared ones behind its elements' energies and its competing phases."]}}